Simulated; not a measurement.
{"formula": "Sb2Se3", "space_group": "Pnma", "property": "point defect", "of": {"defect": "In on Sb's site", "site": ["Sb", "4c", 0.3552, 0.25, 0.9615]}, "method": {"name": "HSE06 supercell at one k-point, with the atoms relaxed from where r²SCAN+rVV10 left them after a search in PBEsol, and corrected for its size, with r²SCAN+rVV10's changes of energy in a larger supercell of 120 atoms", "program": "VASP 6.6.1, with our DFT code for the band gap and the permittivities, and pydefect 0.10.1 for the correction", "known_error": "This sort of defect wasn't checked systematically, but donors' levels deeper than 0.1 eV were 0.3 eV from measured ones on average, and anion vacancies' 0.5 eV; those tests had no larger supercell and no relaxation in the hybrid. This method failed a later check on impurities of many sorts, though it would have passed without the cases in Ge. It missed 11 of 52 measured levels, and we allowed at most a fifth. With each missed one put at a band edge, it was off by 17% of the gap on average, and a guess of mid-gap by 24%. That leaves out 54 more, which it hadn't settled or hadn't been run for. Of the 33 in hosts other than Ge it missed 2, and was off by 9%, against that guess's 24%."}, "notes": ["Only the nearest neighbours are listed, so longer bonds may be left out. An element's sites are numbered in the order in which the structure lists them.", "The remaining notes are on the crystal's structure and ground state.", "Without spin–orbit coupling, a narrow gap in r²SCAN+rVV10 of a compound of Sb, Te, Hg or Tl can be too wide as well as too narrow."], "caution": "Some of these results are doubtful; see the notes after them.", "values": {"host_band_gap_eV": 1.45, "stable_charges": [0, -2], "further_charges_may_be_stable": true, "transition_levels": [{"charges": "0/-2", "above_valence_band_eV": 1.25, "below_conduction_band_eV": 0.2}]}, "structure": {"cell": {"a": 12.011, "b": 3.989, "c": 11.603}, "sites": [["Sb", "4c", 0.0302, 0.25, 0.1709], ["Sb", "4c", 0.3552, 0.25, 0.9615], ["Se", "4c", 0.0531, 0.25, 0.6287], ["Se", "4c", 0.2104, 0.25, 0.306], ["Se", "4c", 0.3721, 0.25, 0.5542]], "relaxed_in": "r²SCAN+rVV10", "starting_structure": "a measured one from the Crystallography Open Database"}, "ground_state": {"method": "r²SCAN+rVV10", "program": "our DFT code", "energy_above_hull_meV_per_atom": 0, "magnetic_order": "none"}, "notes_on_the_results": {"notes": ["Charges from 0 to −2 were calculated, in a supercell of 60 atoms whose images lie 11.6 Å apart. There, at one mean-value k-point, away from Γ, VASP relaxed 37 defect structures with PBEsol, and then, with r²SCAN+rVV10, the best at each charge that the defect held. A relaxation stops, often at its first step in the second functional, once it is predicted to gain under 4 meV more in the first or 8 meV in the second, and that gain is counted. One that runs out of steps may have up to 50 meV left. The size correction (after Kumagai and Oba) uses a static permittivity of 13 to 111 by axis. Each of two sites of Sb had its own search through the charges. The numbers here are for the site Sb2, on which the defect costs least in r²SCAN+rVV10, to within 0.05 eV, at a charge of 0.", "VASP then relaxed the perfect cell and three of the defect's structures in HSE06, on the same lattice but without dispersion forces. The perfect cell's atoms moved by up to 0.05 Å, which gained 0.25 eV, and the defect's structures were given the same moves beforehand. The valence-band top is the perfect cell's highest level, moved by r²SCAN's step from its k-point to the true top. The gap of 1.45 eV is HSE06's by our DFT code on r²SCAN's structure, plus the 0.04 eV by which relaxing widened it at the cell's k-point. These values leave out spin–orbit coupling, which narrows the ground state's gap by 0.08 eV.", "With r²SCAN+rVV10, VASP also relaxed the states that are stable or nearly so in a larger supercell, of 120 atoms whose images lie 16.7 Å apart, and corrected them likewise. That changed their energies by 0.00 eV at 0, +0.02 eV at −1 and +0.06 eV at −2. HSE06 wasn't run in that cell, and its energies at those charges are given the same changes.", "As the Fermi level rises through the gap, the defect's charge goes from 0 to −2. (0/−2) lies 1.25 eV above the valence-band top and 0.20 eV below the conduction-band bottom. It takes more than one electron at once (negative U), and there the charge −1 lies 0.14 eV higher. No positive state was found to be stable in the gap.", "Counting from the valence-band top, the study from r²SCAN+rVV10's energies, in HSE06's gap of 1.41 eV on r²SCAN's structure, has (0/−2) at 1.17 eV.", "At a charge of −2, it has 7 Se at 2.98 to 3.19 Å, where Sb had 5 Se at 2.56 to 2.97 Å, and lies 0.5 Å off the site. At a charge of 0, it has 5 Se at 2.58 to 2.79 Å, where Sb had 5 Se at 2.56 to 2.97 Å, and lies 0.4 Å off the site.", "The defect's own relaxation in HSE06 gained 0.02 eV at 0, 0.02 eV at −1 and 0.05 eV at −2.", "The following capture's numbers are only for information, and aren't settled, since one of its two states isn't counted as stable. At a charge of −2 the defect can capture a hole from the valence-band top, which frees 1.10 eV. The atoms then move, by 7.5 amu^½ Å in mass-weighted distance, and give 0.39 eV to phonons, so the emission peaks at 0.72 eV. Of that relaxation, 0.07 eV is the correction for the cell's size, mostly for the ions' polarisation beyond it. The motion and its forces are only those within the cell. By the forces that set off that motion, the phonons' mean energy is 13 meV, and so the Huang–Rhys factor is 29. That makes the band 0.17 eV wide at half its height in the cold, and 0.34 eV at 300 K. The two states' parabolas cross 0.33 eV up, which is the classical barrier to capture without light. Any error in HSE06's gap passes into these energies. This capture is at the level (−1/−2), 1.10 eV above the valence-band top and 0.34 eV below the conduction-band bottom. That isn't among the levels above, since the state at a charge of −1 misses being stable by 0.14 eV where it comes nearest. In that state, with one unpaired electron and 43% of the atoms' spin on one In, it has 5 Se at 2.71 to 2.94 Å, where Sb had 5 Se at 2.56 to 2.97 Å.", "No run was made at a positive charge, since the search stops where PBEsol shows no level of the defect's own for more holes, so such a state isn't ruled out. That near the conduction-band bottom, and at so high a charge, (0/−2) may not lie in the gap at all, given the error of the correction for the cell's size. Not every starting structure settled in the search for a distortion that traps a hole at a charge of −2, so a lower state at a charge of −1 may have been missed.", "The levels on the other site are only for information, and are from r²SCAN+rVV10's energies in the first supercell, counted from HSE06's valence-band top. On Sb1 it costs 0.11 eV more in mid-gap, and has (0/−2) at 1.05 eV.", "The functionals r²SCAN+rVV10, HSE06 and DD-RSH-CAM agree that this defect can turn negative (an acceptor level), and that it is stable at a charge of 0 and −2. A level counts here however deep it is, and needn't dope the crystal. Further charges may be stable in each. The one level that can be compared is (0/−2): r²SCAN+rVV10, HSE06 and DD-RSH-CAM put it 83%, 86% and 87% of the way up their gaps, and differ by 4% of the gap. These results aren't independent: each hybrid starts from r²SCAN+rVV10's structures and spins and tries no other charge, and r²SCAN+rVV10 takes HSE06's band edges.", "Across a series of dopants on Sb's site in this crystal, r²SCAN+rVV10, HSE06 and DD-RSH-CAM mostly agree on the trend of the levels that all three give as values. Among 8 dopants, 13 pairs of those levels have the same charges and lie at least 5% of the gap apart in some functional, and all three put 12 of these pairs in the same order. That leaves out any level that one of them doesn't settle, on which they may agree less. On whether a dopant can turn positive, negative, both or neither anywhere in the gap, they agree for 10 of the 10 whose stable charges all three give."]}, "run_times": {"this_property": ["Our DFT code, r²SCAN single point (20 atoms, 20 k-points): 16 s on 4 vCPUs (AMD EPYC).", "Our DFT code, r²SCAN single point (20 atoms, 84 k-points): 13 s on 16 vCPUs (AMD EPYC).", "Our DFT code, r²SCAN single point with band energies, 3 runs (20 atoms, 20 k-points): from 10 s (bands at 41 k-points) to 18 s (bands at 59 k-points) on 16 vCPUs (AMD EPYC), summing to 44 s.", "Our DFT code, r²SCAN single point with band energies (20 atoms, 32 k-points, bands at 4 k-points): 24 s on 4 vCPUs (AMD EPYC).", "Our DFT code, HSE06 single point with band energies (20 atoms, 32 k-points, bands at 4 k-points): 4.3 min on 32 vCPUs (AMD EPYC).", "Our DFT code, r²SCAN DFPT Γ-point phonons, permittivity and Born charges with their ground state (20 atoms, 40 k-points, 240-point k-mesh for the density and further k-points of its own for the field's response): 8.1 min on 16 vCPUs (AMD EPYC).", "Our DFT code, r²SCAN DFPT Γ-point phonons with their ground state (20 atoms, 162 k-points): 3.9 min on 16 vCPUs (AMD EPYC).", "pydefect, finite-size charge corrections, 23 runs: 2 to 5 s each on 4 vCPUs (AMD EPYC), summing to 74 s.", "Its runs, timed or not, include those on the perfect crystal, and the semilocal search for the defect's structures."]}}